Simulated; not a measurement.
{"formula": "Ba2CaSi2O6", "space_group": "R-3m", "property": "spin–orbit splittings at the band edges", "method": {"name": "r²SCAN with spin–orbit coupling", "program": "dft", "known_error": "In our tests on 11 semiconductors with no atom heavier than tellurium, r²SCAN's split-off energies were typically 5% under the measured ones (in Carrier and Wei, arXiv:cond-mat/0403409), while its gaps are usually too narrow, and its spin splittings have had only one test against measurement (Sakano et al., arXiv:1205.3005)."}, "notes": ["The bands, and so the gap, were made self-consistent with spin–orbit coupling, with no atom moved.", "The crystal has an inversion, which with time reversal keeps every level twofold, so no band's spins are split.", "Coordinates of k are in the reciprocal axes of the conventional cell.", "The remaining notes are on the crystal's structure and ground state.", "The gap in r²SCAN is typically 20 to 30% too narrow, by our tests."], "structure": {"cell": {"a": 5.89, "c": 18.088}, "sites": [["Ba", "6c", 0, 0, 0.2546], ["Ca", "3a", 0, 0, 0], ["Si", "6c", 0, 0, 0.4367], ["O", "18h", 0.15, 0.85, 0.5948]], "relaxed_in": "r²SCAN", "starting_structure": "a calculated one from the Alexandria database"}, "values": {"r²SCAN_gap_without_the_coupling_eV": 3.73, "r²SCAN_gap_with_the_coupling_eV": 3.71, "valence_top_at": "zone-boundary point k = (0, 0, 1.5)", "conduction_bottom_at": "Γ", "valence_spin_splitting_meV": 0, "valence_spin_splitting_coefficient_α_eV_Å": 0, "conduction_spin_splitting_meV": 0, "conduction_spin_splitting_coefficient_α_eV_Å": 0}, "ground_state": {"method": "r²SCAN", "program": "dft", "energy_above_hull_meV_per_atom": 108, "magnetic_order": "none"}, "notes_on_the_results": {"notes": ["Without the coupling, the conduction edge at Γ has three levels within 111 meV. With it, the second pair of levels there lies 50 meV higher than the first, and the third 150 meV higher. The closest fit to one threefold level has a split-off energy of 67 meV. That doesn't count as a value, since without the coupling another level lies only 108 meV beyond them, and may be among those pairs.", "Without the coupling, the valence edge isn't a threefold level that lies clear of the other bands, so it gets no split-off energy."]}, "run_times": {"this_property": ["r²SCAN+SOC single point with band energies (11 atoms, 4×4×4 k-mesh, with a search for the band edges over many further k-points): 8 s on 16 vCPUs (AMD EPYC)."]}}